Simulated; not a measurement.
{"series": "XPS lines: the dangling bond left at site 109 in a stack of SiO₂ on Si(001) (model 3), and in stacks of the same bonding, by the stack's biaxial strain", "what_changes": "the stack's biaxial strain. The atom with the hole differs too, as each member says", "about": "These values are gathered from the members' own records, and the series may have further members that aren't given here. A pair of members is compared in the methods that have both. The methods disagree on it if two put it in opposite orders, each by more than any stated margin, and it's otherwise too close to tell if one is within that margin. Signs are counted likewise. A percentage is null where the mean size is within the margin. Agreement between methods doesn't show that they're right.", "quantities": [{"quantity": "the change that the defect makes in an atom's O 1s binding energy, in eV, with the defect in charge 0", "methods_and_checks": ["XPS binding energies by ΔSCF in VASP 6.6.1, with plane waves to 420 eV and PAW potentials, in the screened hybrid HSE06, the meta-GGA r²SCAN and the GGA PBEsol, each self-consistent. A binding energy is the total energy with one core electron taken from one atom, less the ground state's, with the atoms held. The valence electrons relax about the hole. The hole is spherical and has no spin, and the other core electrons are frozen, so there are no multiplets, spin–orbit splittings, satellites or widths. The structures were relaxed beforehand in our DFT code's HSE06. The runs have the one k-point (¼, ¼, ¼). The electron leaves the cell, and the hole's periodic images are removed by this study's own solution of Komsa and Pasquarello's model, with the layers' calculated optical permittivities. That leaves a lone hole at its nearest interface, with the thick layer on each side going on for ever, and with any layer of under 8.5 Å between them as it is. No layer has free carriers. The defect has the lowest form that a search found near its site, from starts that were built by rule or proposed by learned potentials. It's named as it was built, and its bonds show what it became. Only a few of the added and near atoms have a hole. Most near ones were picked for a bond to an added atom or for the largest change of their potential in our DFT code, so they aren't typical. Each charge has the spin that a search for lower electronic states found in our DFT code, and keeps it with the hole. Of the charges that stayed at the defect, those given are up to three that HSE06 has lowest as the Fermi level crosses the gap of Si, with the one at its top, and the neutral one of a bare O vacancy. None under −4 was tried, and those over +4 only for some impurities and added protons. The defect's own images are removed by that model too, with static permittivities, and its cell is lined up with the clean stack at the far atoms. Each binding energy is calculated as a difference from the same line in a gas, and put on an absolute scale by the measured O 1s at 539.9 eV in H₂O (as given in Huang, J. Chem. Theory Comput., 20, 7990, 2024). A shift uses no measured value. The valence edge of Si is its bulk's, at the layer's middle in the clean stack, in each functional's own bands, and a crystal's includes spin–orbit coupling. Its distance from this cell's last filled level is our DFT code's, with r²SCAN's for PBEsol. A measurement from the Fermi level is higher by that level's height over the edge. Against measurements, this study's HSE06 values (r²SCAN's at metals) were off on average by 0.32 eV (28.4%) in 55 shifts of atoms at interfaces or defects (with the right sign in 50 of the 51 of 0.3 eV or more), 0.33 eV (12.1%) in 16 shifts between layers (with the right sign in 16 of the 16 of 0.3 eV or more) and 0.42 eV (42% of a typical shift of 1 eV) in 38 lines counted from another element's or from a metal's Fermi level. Our marks are 25% with nine right signs in ten for each of the first two groups, and 0.5 eV for the third. By those, the first misses. Without GeO₂'s values, whose miss led us to change Ge's PAW file, the first group was 0.29 eV (26.6%) off, and the first misses. 49 more measured values have no calculated one. A measured peak's assignment to a bonding is itself often inferred, and some were measured on another shell, as Ga's and Ge's 3d. Of the shifts in the first two groups, O's 12 were 0.50 eV (32.1%) off. As a test of the frozen core, HSE06's shifts between gas molecules were set against all-electron ΔSCF in PySCF: O 1s was, on average over 15 shifts, 0.02 eV (1%) off. Each value is one atom's, in one small model, and atoms of one bonding differ by a few tenths of an eV in a glass. The core is frozen but for the hole."], "members": [{"member": "+1.5%: a dangling bond on Si, backed by three Si (a model of the Pb1 centre) (built at H109), 1.1 Å into the Si from interface 1: O108, 3.3 Å from the defect's centre, with bonds to two Si", "HSE06": -0.01, "r²SCAN": -0.02, "PBEsol": -0.02}, {"member": "-1.5%: a dangling bond on Si, backed by three Si (a model of the Pb1 centre) (built at H109), 1.0 Å into the Si from interface 1: O108, 3.3 Å from the defect's centre, with bonds to two Si", "HSE06": -0.01, "r²SCAN": -0.02, "PBEsol": -0.03}, {"member": "0%: a dangling bond on Si, backed by three Si (a model of the Pb1 centre) (built at H109), 1.1 Å into the Si from interface 1: O107, 3.4 Å from the defect's centre, with bonds to two Si", "HSE06": -0.05, "r²SCAN": -0.05, "PBEsol": -0.07}], "agreement": {"margin": 0.1, "all methods": {"on_each_member's_sign": {"agree": 0, "disagree": 0, "too_close_to_tell": 3}, "on_each_pair's_order": {"agree": 0, "disagree": 0, "too_close_to_tell": 3}}, "r²SCAN against HSE06": {"on_each_member's_sign": {"agree": 0, "disagree": 0, "too_close_to_tell": 3}, "on_each_pair's_order": {"agree": 0, "disagree": 0, "too_close_to_tell": 3}, "mean_difference": -0.00667, "mean_absolute_difference_as_percent_of_the_mean_size": null, "mean_absolute_difference_in_changes_between_members_as_percent_of_their_mean_size": null}, "PBEsol against HSE06": {"on_each_member's_sign": {"agree": 0, "disagree": 0, "too_close_to_tell": 3}, "on_each_pair's_order": {"agree": 0, "disagree": 0, "too_close_to_tell": 3}, "mean_difference": -0.0167, "mean_absolute_difference_as_percent_of_the_mean_size": null, "mean_absolute_difference_in_changes_between_members_as_percent_of_their_mean_size": null}}}, {"quantity": "the change that the defect makes in an atom's O 1s binding energy, in eV, with the defect in charge +1", "methods_and_checks": ["XPS binding energies by ΔSCF in VASP 6.6.1, with plane waves to 420 eV and PAW potentials, in the screened hybrid HSE06, the meta-GGA r²SCAN and the GGA PBEsol, each self-consistent. A binding energy is the total energy with one core electron taken from one atom, less the ground state's, with the atoms held. The valence electrons relax about the hole. The hole is spherical and has no spin, and the other core electrons are frozen, so there are no multiplets, spin–orbit splittings, satellites or widths. The structures were relaxed beforehand in our DFT code's HSE06. The runs have the one k-point (¼, ¼, ¼). The electron leaves the cell, and the hole's periodic images are removed by this study's own solution of Komsa and Pasquarello's model, with the layers' calculated optical permittivities. That leaves a lone hole at its nearest interface, with the thick layer on each side going on for ever, and with any layer of under 8.5 Å between them as it is. No layer has free carriers. The defect has the lowest form that a search found near its site, from starts that were built by rule or proposed by learned potentials. It's named as it was built, and its bonds show what it became. Only a few of the added and near atoms have a hole. Most near ones were picked for a bond to an added atom or for the largest change of their potential in our DFT code, so they aren't typical. Each charge has the spin that a search for lower electronic states found in our DFT code, and keeps it with the hole. Of the charges that stayed at the defect, those given are up to three that HSE06 has lowest as the Fermi level crosses the gap of Si, with the one at its top, and the neutral one of a bare O vacancy. None under −4 was tried, and those over +4 only for some impurities and added protons. The defect's own images are removed by that model too, with static permittivities, and its cell is lined up with the clean stack at the far atoms. Each binding energy is calculated as a difference from the same line in a gas, and put on an absolute scale by the measured O 1s at 539.9 eV in H₂O (as given in Huang, J. Chem. Theory Comput., 20, 7990, 2024). A shift uses no measured value. The valence edge of Si is its bulk's, at the layer's middle in the clean stack, in each functional's own bands, and a crystal's includes spin–orbit coupling. Its distance from this cell's last filled level is our DFT code's, with r²SCAN's for PBEsol. A measurement from the Fermi level is higher by that level's height over the edge. Against measurements, this study's HSE06 values (r²SCAN's at metals) were off on average by 0.32 eV (28.4%) in 55 shifts of atoms at interfaces or defects (with the right sign in 50 of the 51 of 0.3 eV or more), 0.33 eV (12.1%) in 16 shifts between layers (with the right sign in 16 of the 16 of 0.3 eV or more) and 0.42 eV (42% of a typical shift of 1 eV) in 38 lines counted from another element's or from a metal's Fermi level. Our marks are 25% with nine right signs in ten for each of the first two groups, and 0.5 eV for the third. By those, the first misses. Without GeO₂'s values, whose miss led us to change Ge's PAW file, the first group was 0.29 eV (26.6%) off, and the first misses. 49 more measured values have no calculated one. A measured peak's assignment to a bonding is itself often inferred, and some were measured on another shell, as Ga's and Ge's 3d. Of the shifts in the first two groups, O's 12 were 0.50 eV (32.1%) off. As a test of the frozen core, HSE06's shifts between gas molecules were set against all-electron ΔSCF in PySCF: O 1s was, on average over 15 shifts, 0.02 eV (1%) off. Each value is one atom's, in one small model, and atoms of one bonding differ by a few tenths of an eV in a glass. The core is frozen but for the hole."], "members": [{"member": "+1.5%: a dangling bond on Si, backed by three Si (a model of the Pb1 centre) (built at H109), 1.4 Å into the Si from interface 1: O108, 3.3 Å from the defect's centre, with bonds to two Si", "HSE06": 0.55, "r²SCAN": 0.39}, {"member": "-1.5%: a dangling bond on Si, backed by three Si (a model of the Pb1 centre) (built at H109), 1.4 Å into the Si from interface 1: O108, 3.3 Å from the defect's centre, with bonds to two Si", "HSE06": 0.47}, {"member": "0%: a dangling bond on Si, backed by three Si (a model of the Pb1 centre) (built at H109), 1.4 Å into the Si from interface 1: O107, 3.3 Å from the defect's centre, with bonds to two Si", "HSE06": 0.48}]}]}